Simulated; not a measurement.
{"formula": "Sr2Au4In2Ga", "space_group": "I4/mmm", "property": "Bader charges", "method": {"name": "r²SCAN, with Bader's analysis of the density", "program": "our DFT code", "known_error": "In our tests on over 100 crystals, our DFT code's and VASP's mean charges of an element differed by 0.01 e in the median, and by about 0.3 e at most, in perchlorates, where our DFT code's match a calculation with all the electrons."}, "notes": ["A Bader charge is not an oxidation state: in a salt it's usually smaller, and in an alloy it also counts how the atoms share the space.", "Our own script averages the atoms' charges, and gives any maximum of the density on a bond between two like atoms of a non-metal or metalloid to those atoms.", "Electrons between the atoms, as in an electride, count as an atom's unless the density has a maximum there.", "The values leave out spin–orbit coupling."], "values": {"mean_charges_e": {"Sr": 1.45, "Au": -0.94, "In": 0.24, "Ga": 0.4}, "mean_basin_volumes_Å3": {"Sr": 19.1, "Au": 29.2, "In": 23.6, "Ga": 15.4}}, "structure": {"cell": {"a": 6.99, "c": 8.902}, "sites": [["Sr", "4d", 0, 0.5, 0.25], ["Au", "8h", 0.2589, 0.2589, 0], ["In", "4e", 0, 0, 0.3206], ["Ga", "2a", 0, 0, 0]], "relaxed_in": "r²SCAN", "starting_structure": "a calculated one from the Alexandria database"}, "ground_state": {"method": "r²SCAN", "program": "our DFT code", "energy_above_hull_meV_per_atom": 127, "magnetic_order": "none"}, "run_times": {"this_property": ["Our DFT code, r²SCAN single point with Bader charges (9 atoms, 432 k-points): 26 s on 4 vCPUs (AMD EPYC)."]}}